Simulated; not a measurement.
{"property": "formation energy and charge levels of a defect in a 2D semiconductor or insulator", "host": "monolayer ZrSe₂ (1T)", "formula": "ZrSe2", "defect": "H on a site of Se", "symbol": "H_Se", "series": ["Atoms on a site of Se, in monolayer ZrSe₂, with what is put in changing", "Monolayers with H on the site of an anion, with the host changing"], "method": "Plane-wave PAW DFT in our DFT code, on a free-standing monolayer that repeats only in its plane, with no symmetry and no vibrations. r²SCAN+rVV10 made 46 rough relaxations in a cell of 36 sites at one k-point, from different sites, remade bonds, random moves and net spins, and from the lowest neutral shapes among 120 relaxations in the learned potential PET-MAD and in another. r²SCAN+rVV10 relaxed the lowest few at each charge in the main cell of 108 sites at Γ, and HSE06, which has no dispersion here, relaxed the lowest few of those, and each charge's shape at the next. r²SCAN+rVV10 also tried HSE06's lowest. rev-vdW-DF2 relaxed only r²SCAN+rVV10's lowest, or failing that HSE06's. Each of these three functionals has its own lattice, which is held. Forces were brought under 0.025 eV/Å. The charges from −2 to +2 were tried. The screened hybrid is a single point on HSE06's structure. It is r²SCAN with a share of exact exchange that follows the sheet's calculated screening, from 7% at short range to 100% at long range. Spin–orbit coupling is only in the values that name it, which are single points with any moment along the normal. Each listed charge's lowest state in the main cell was tested by our DFT code's search for lower electronic states. A charged cell is corrected to a lone defect by our own form of the dielectric-slab correction (after Komsa and others, Phys. Rev. X 4, 031044), with r²SCAN+rVV10's static polarisabilities and the far atoms' potentials.", "lab_check_and_known_error": "This kind missed its lab check for levels, sites and ionisation energies, and passed it for the type of doping. The levels were measured by tunnelling in Mo and W dichalcogenides on substrates, while these sheets are free, and are themselves uncertain by 0.1 to 0.35 eV. With spin–orbit shifts added, HSE06's one-electron levels missed 21 measured depths by 0.30 eV on average (14% of the gap, against a mark of 10%), mostly by being shallower, and ordered 87% of clearly different pairs rightly. Its charge transition levels missed 12 by 0.29 eV (15%), the screened hybrid's by 0.27 (14%), and both ordered only 55% rightly. HSE06 had the measured type of doping in 24 of 26 cases, and the site, shape or spin in 10 of 14, some of them measured on thicker crystals, and two hosts' ionisation energies missed by 3% on average. Before doubtful measurements were set aside those were 25 of 29, 10 of 15 and, for three hosts, 6%. No formation energy was checked against a measurement. In r²SCAN+rVV10, and mostly in Mo and W dichalcogenides, a cell about twice as large moved formation energies and levels by 0.02 eV on average (under 1% of the mean energy or gap), though a shallow carrier's can move by 0.2. In that functional VASP repeated 49 formation energies to 0.02 eV on average (0.7% of their mean size), and 99 levels to under 0.01 eV (0.3% of the gap). In 59 cases from across this kind, a search with three times the starts found an HSE06 state that was over 0.1 eV lower (4% of a typical gap) at 10 of 195 charges, by up to 0.85 eV, though at none in a Mo or W dichalcogenide.", "definitions": "A defect counts as named while its guests stay near their sites and no other atom leaves its own by most of a bond. Other defects of the same atoms, such as swaps, weren't searched in full. Charge transition levels are thermodynamic, between the lowest shapes and spins found at each charge, and include the weakly screened energy of charging a sheet in vacuum. Of the band gaps, only the screened hybrid's and G₀W₀'s have that energy too, so a level just beyond another method's edge (a negative depth) can be inside a free sheet's gap. The screened hybrid's depths can be a few tenths of an eV too large, as its gap is mostly wider than G₀W₀'s and lacks spin–orbit coupling. A substrate or a dielectric would narrow the gap, and make donors and acceptors shallower. A carrier spreads over the cell if its mean weight on the outer half of the atoms is over 60% of that on all. A charge that is only such a carrier isn't counted, and a method that doesn't hold a charge has no value for its levels. A defect that is positive at mid-gap acts as a donor, and one that is negative as an acceptor, while a neutral one may still be a deep trap. There two charges are given where a level lies within 0.1 eV, and a neutral defect's spread carrier counts as given up. The screening length is 2π times the in-plane polarisability. One-electron levels are Kohn–Sham eigenvalues above that method's valence band, aligned by the far atoms with no charge correction. They're among the ten bands on either side of the last filled one, less those that spread over the cell. Without spin or spin–orbit coupling each holds two electrons. HSE06's solid reservoirs have r²SCAN+rVV10's cells, which are scaled to its own minimum unless they hold layers, chains or molecules. In a limit that is rich in one of the host's elements, the monolayer sets the other's, and no further compound is considered. A method in which the monolayer is unstable against its elements has no such limits. Heights count from the bent sheet, and nearest atoms are in Å from the defect's middle, with z along the normal. Moments are Hirshfeld's. A small v is a vacancy.", "notes": ["At the charge +2, r²SCAN+rVV10 didn't hold a further hole at the defect.", "At the charge -1, r²SCAN+rVV10 didn't hold a further electron at the defect.", "At the charge -2, r²SCAN+rVV10 didn't hold a further electron at the defect."], "host_values": {"lattice_constants_Å": {"HSE06": [3.792], "r²SCAN+rVV10": [3.793], "rev-vdW-DF2": [3.777]}, "bonds_in_HSE06_Å": {"Zr–Se": [2.69]}, "band_gap_eV": {"HSE06": 1.21, "screened hybrid": 1.82, "r²SCAN+rVV10": 0.84, "rev-vdW-DF2": 0.46, "r²SCAN+rVV10 with spin–orbit coupling": 0.69, "G₀W₀ from r²SCAN, on HSE06's structure": 1.74}, "valence_band_from_the_vacuum_eV": {"HSE06": -6.18, "screened hybrid": -6.5, "r²SCAN+rVV10": -5.99, "rev-vdW-DF2": -5.76, "r²SCAN+rVV10 with spin–orbit coupling": -5.83}, "static_screening_length_in_r²SCAN+rVV10_Å": 169.1, "carriers_trapped_by_the_perfect_sheet": {"about": "In the same cells and methods, the sheet with no defect was searched for a pair of holes or of electrons that traps itself, from joined atoms and broken bonds, and in HSE06 for a single carrier, from a few distortions. A positive depth means that they are lower trapped than in the band, and a negative one that the state is metastable. No barrier to trapping was calculated, and none of this was checked against a measurement.", "states": [{"carriers": "two holes", "structure_in_HSE06": "Of the host's atoms, these have drawn together: Se–Se from 3.79 to 2.39 Å. Of the host's atoms, these have drawn apart: Se–Zr from 2.69 to 3.69 Å (×2). The sheet bends by 0.3 Å across the cell.", "transition": "(+2/0)", "above_the_valence_band_eV": {"HSE06": -0.48, "screened hybrid": -0.25, "r²SCAN+rVV10": -0.73}}]}, "formation_energy_eV_per_formula_unit": {"HSE06": -4.71, "r²SCAN+rVV10": -4.49, "rev-vdW-DF2": -3.9}}, "formation_energy_when_neutral_eV": {"caution": "Some of these results are doubtful; see the notes after them.", "from H₂ gas and solid Se (P3_121)": {"HSE06": 2.3, "r²SCAN+rVV10": 2.18, "rev-vdW-DF2": 1.78}, "on the two limits": "They are lower bounds, since a guest's own compounds with the host's elements may form first, which can raise them by several eV.", "Zr-rich, with H from H₂ gas": {"HSE06": -0.05, "r²SCAN+rVV10": -0.06, "rev-vdW-DF2": -0.17}, "Se-rich, with H from H₂ gas": {"HSE06": 2.3, "r²SCAN+rVV10": 2.18, "rev-vdW-DF2": 1.78}, "notes_on_the_results": {"caution": ["A carrier spreads over the cell, so this value depends on the cell's size. In r²SCAN+rVV10 it moves by +0.17 eV from Γ to the zone's boundary."]}}, "charge_with_the_Fermi_level_at_mid_gap": {"HSE06": "+1", "screened hybrid": "+1", "r²SCAN+rVV10": "+1", "rev-vdW-DF2": "+1"}, "charges_stable_within_the_gap": {"HSE06": [1, 0], "screened hybrid": [1, 0]}, "charge_transition_levels": [{"transition": "(+1/0)", "caution": "Some of these results are doubtful; see the notes after them.", "from_the_vacuum_eV": {"HSE06": -5.16, "screened hybrid": -5.19, "r²SCAN+rVV10": -5.31, "rev-vdW-DF2": -5.45, "r²SCAN+rVV10 with spin–orbit coupling": -5.3}, "above_the_valence_band_eV": {"HSE06": 1.02, "screened hybrid": 1.31, "r²SCAN+rVV10": 0.68, "rev-vdW-DF2": 0.31, "r²SCAN+rVV10 with spin–orbit coupling": 0.53}, "below_the_conduction_band_eV": {"HSE06": 0.19, "screened hybrid": 0.51, "r²SCAN+rVV10": 0.16, "rev-vdW-DF2": 0.15, "r²SCAN+rVV10 with spin–orbit coupling": 0.16}, "notes_on_the_results": {"caution": ["A carrier spreads over the cell, so this is a shallow, band-like level whose depth is mostly set by the cell's size, above all in the screened hybrid. In r²SCAN+rVV10 it moves by +0.06 eV from Γ to the zone's boundary."]}}], "agreement_of_the_methods": "HSE06, r²SCAN+rVV10 and rev-vdW-DF2 agree on the sign of the formation energy from the elements, and span 0.52 eV, or 23% of the largest. HSE06, screened hybrid, r²SCAN+rVV10 and rev-vdW-DF2 agree on its charge at mid-gap. From the vacuum, the 4 functionals' (+1/0) levels span 0.29 eV, or 24% of HSE06's gap.", "states": [{"charge": 1, "method": "HSE06", "net_spin_μB": 0, "structure": "One H lies 1.06 Å inwards from a site of Se, with 3 Zr at 2.32 Å. The sheet bends by 0.2 Å across the cell.", "Bader_charges_e": ["H -0.66"], "one_electron_levels_in_the_gap_eV": {"HSE06": [], "r²SCAN+rVV10 with spin–orbit coupling": []}, "charge_correction_eV": 0.4, "nearest_atoms": ["H 0.00 0.00 0.29", "Zr 0.00 -2.22 -0.37", "Zr -1.93 1.12 -0.35", "Zr 1.93 1.12 -0.37", "Se -1.95 -1.11 -1.83", "Se -0.01 2.25 -1.83", "Se 1.94 -1.11 -1.85", "Se -1.83 3.14 1.39", "Se -3.63 0.02 1.39", "Se 1.84 3.14 1.37", "Se -1.80 -3.16 1.37", "Se 1.81 -3.15 1.36", "Se 3.64 0.02 1.36"]}, {"charge": 0, "method": "HSE06", "net_spin_μB": 1, "structure": "One H lies 1.06 Å inwards from a site of Se, with 3 Zr at 2.31 (×2) and 2.33 Å. The sheet bends by 0.2 Å across the cell.", "Bader_charges_e": ["H -0.66"], "electrons_spread_over_the_cell": 1, "one_electron_levels_in_the_gap_eV": {"HSE06": [], "r²SCAN+rVV10 with spin–orbit coupling": []}, "nearest_atoms": ["H 0.00 0.00 0.32", "Zr 0.00 -2.21 -0.34", "Zr 1.92 1.12 -0.33", "Zr -1.94 1.12 -0.32", "Se 1.94 -1.11 -1.81", "Se -0.01 2.26 -1.79", "Se -1.95 -1.11 -1.81", "Se -1.84 3.16 1.41", "Se 1.83 3.16 1.40", "Se -1.81 -3.16 1.39", "Se 1.80 -3.15 1.38", "Se -3.65 0.02 1.40", "Se 3.64 0.02 1.40"]}], "run_times": ["r²SCAN+rVV10 single point in our DFT code (36 atoms): 15 s on 4 vCPUs (AMD EPYC).", "r²SCAN+rVV10 rough relaxations of the search, up to eight in turn, in our DFT code, 12 runs (36 atoms): 32 to 1,110 s each on 4 vCPUs (AMD EPYC, Intel Xeon).", "relaxations with a learned potential, and not DFT (36 atoms): 4 s on one shared H100.", "relaxations with the learned potential PET-MAD, and not DFT (36 atoms): 78 s on 16 vCPUs (AMD EPYC).", "r²SCAN+rVV10 single point in our DFT code, 4 runs (108 atoms): 97 to 213 s each on 16 vCPUs (AMD EPYC, Intel Xeon).", "r²SCAN+rVV10 relaxation in our DFT code, 6 runs (108 atoms): 125 to 692 s each on 16 vCPUs (AMD EPYC, AMD EPYC 9755, AMD EPYC 9R45, Intel Xeon).", "HSE06 single point in our DFT code (108 atoms): 17 s on one H200.", "HSE06 relaxation in our DFT code, 2 runs (108 atoms): 345 to 993 s each on 16 vCPUs (AMD EPYC, AMD EPYC 9755).", "HSE06 search for a lower electronic state in our DFT code, 2 runs (108 atoms): 62 to 80 s each on one H100.", "r²SCAN+rVV10 search for a lower electronic state in our DFT code, 2 runs (108 atoms): 258 to 761 s each on 16 vCPUs (AMD EPYC, AMD EPYC 9755).", "screened hybrid single point in our DFT code (108 atoms): 40 s on one H200.", "screened hybrid single point with a search for a lower electronic state in our DFT code, 2 runs (108 atoms): 68 to 191 s each on one H100.", "rev-vdW-DF2 single point in our DFT code (108 atoms): 76 s on 16 vCPUs (AMD EPYC).", "rev-vdW-DF2 relaxation with a search for a lower electronic state in our DFT code, 2 runs (108 atoms): 97 to 297 s each on 16 vCPUs (AMD EPYC).", "r²SCAN+rVV10 spin–orbit single point in our DFT code (108 atoms): 14 s on one H200.", "r²SCAN+rVV10 spin–orbit single point with a search for a lower electronic state in our DFT code, 2 runs (108 atoms): 28 to 54 s each on one H100."]}